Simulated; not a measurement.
{"series": "A free film of ZrO2 with faces that come from the fluorite cube's {111}, 5 layers of cations thick, at +1.5% biaxial strain, bare", "what_changes": "the phase and its face", "about": "These values are gathered from the members' own records, and the series may have further members that aren't given here. A pair of members is compared in the methods that have both. The methods disagree on it if two put it in opposite orders, each by more than any stated margin, and it's otherwise too close to tell if one is within that margin. Signs are counted likewise. A percentage is null where the mean size is within the margin. Agreement between methods doesn't show that they're right.", "quantities": [{"quantity": "the mean surface energy of its two faces, in J/m²", "methods_and_checks": ["Single points, in VASP unless another code is named, on r²SCAN+rVV10 structures that the learned potential PET-MAD searched, at 0 K with static nuclei. One-shot HSE06 is HSE06's energy and levels on r²SCAN+rVV10's orbitals, without self-consistency. r²SCAN+rVV10's bare surface energies, as means over Wulff shapes, against 17 measured on oxides, nearly all by calorimetry on powders: 28% off on average (our mark is 25%), and 7 are too large in size; the changes between them are 79% off (mark 50%), and 37 of 49 go the right way. This missed our marks. The measurements disagree too: monoclinic ZrO2 has 3.45 J/m² by its heat of solution (Radha et al., 2009), and 1.93 by that of adsorbing water (Drazin and Castro, 2015). r²SCAN+rVV10's shifts of the outer atoms, against 18 from diffraction on TiO2, Al2O3, MgO and ZnO: 64% off on average (our mark is 40%), and 12 are too large in size; 16 of 18 have the right sign. This missed our marks. A search with twice the effort, from another seed, found a lower form, by over 0.02 J/m², in 0 of 40 bare films that keep their phase. The largest gain was 0.00 J/m², or 0% of their mean surface energy. The records give the forms so found, but a film with no such start may have missed as much."], "members": [{"member": "antipolar orthorhombic (Pbca), (211)", "note": "A film that we count as having left this phase is 0.05 J/m² lower in r²SCAN+rVV10.", "r²SCAN+rVV10": 1.541, "r²SCAN": 1.306, "PBEsol": 1.253, "LDA": 1.489, "one-shot HSE06": 1.211}, {"member": "cubic (Fm-3m), (111)", "note": "It keeps its phase only while its symmetry is held.", "r²SCAN+rVV10": 1.396, "r²SCAN": 1.163, "PBEsol": 1.145, "LDA": 1.39, "one-shot HSE06": 1.104}, {"member": "cubic P-43m (the rhombohedral R3m phase before any strain), (111)", "note": "It keeps its phase only while its symmetry is held. Its cut leaves two unlike faces.", "r²SCAN+rVV10": 1.503, "r²SCAN": 1.277, "PBEsol": 1.243, "LDA": 1.476, "one-shot HSE06": 1.209}, {"member": "monoclinic (P2₁/c), (-111)", "r²SCAN+rVV10": 1.411, "r²SCAN": 1.198, "PBEsol": 1.14, "LDA": 1.347, "one-shot HSE06": 1.112}, {"member": "monoclinic (P2₁/c), (111)", "r²SCAN+rVV10": 1.609, "r²SCAN": 1.394, "PBEsol": 1.333, "LDA": 1.564, "one-shot HSE06": 1.302}, {"member": "polar orthorhombic (Pca2₁), (111)", "note": "Its faces have over 11 μC/cm² of uncancelled charge."}, {"member": "tetragonal (P4₂/nmc), (101)", "note": "A film that we count as having left this phase is 0.01 J/m² lower in r²SCAN+rVV10.", "r²SCAN+rVV10": 1.537, "r²SCAN": 1.309, "PBEsol": 1.248, "LDA": 1.477, "one-shot HSE06": 1.213}], "agreement": {"margin": 0.02, "all methods": {"on_each_member's_sign": {"agree": 6, "disagree": 0}, "on_each_pair's_order": {"agree": 11, "disagree": 1, "too_close_to_tell": 3}}, "r²SCAN against r²SCAN+rVV10": {"on_each_member's_sign": {"agree": 6, "disagree": 0}, "on_each_pair's_order": {"agree": 13, "disagree": 0, "too_close_to_tell": 2}, "mean_difference": -0.225, "mean_absolute_difference_as_percent_of_the_mean_size": 15.0, "mean_absolute_difference_in_changes_between_members_as_percent_of_their_mean_size": 11.1}, "PBEsol against r²SCAN+rVV10": {"on_each_member's_sign": {"agree": 6, "disagree": 0}, "on_each_pair's_order": {"agree": 11, "disagree": 0, "too_close_to_tell": 4}, "mean_difference": -0.272, "mean_absolute_difference_as_percent_of_the_mean_size": 18.2, "mean_absolute_difference_in_changes_between_members_as_percent_of_their_mean_size": 18.7}, "LDA against r²SCAN+rVV10": {"on_each_member's_sign": {"agree": 6, "disagree": 0}, "on_each_pair's_order": {"agree": 11, "disagree": 0, "too_close_to_tell": 4}, "mean_difference": -0.0423, "mean_absolute_difference_as_percent_of_the_mean_size": 2.8, "mean_absolute_difference_in_changes_between_members_as_percent_of_their_mean_size": 26.6}, "one-shot HSE06 against r²SCAN+rVV10": {"on_each_member's_sign": {"agree": 6, "disagree": 0}, "on_each_pair's_order": {"agree": 11, "disagree": 0, "too_close_to_tell": 4}, "mean_difference": -0.308, "mean_absolute_difference_as_percent_of_the_mean_size": 20.5, "mean_absolute_difference_in_changes_between_members_as_percent_of_their_mean_size": 19.3}}}, {"quantity": "the film's energy over the compound's usual crystal, in meV per cation", "methods_and_checks": ["Single points, in VASP unless another code is named, on r²SCAN+rVV10 structures that the learned potential PET-MAD searched, at 0 K with static nuclei. One-shot HSE06 is HSE06's energy and levels on r²SCAN+rVV10's orbitals, without self-consistency. r²SCAN+rVV10's bare surface energies, as means over Wulff shapes, against 17 measured on oxides, nearly all by calorimetry on powders: 28% off on average (our mark is 25%), and 7 are too large in size; the changes between them are 79% off (mark 50%), and 37 of 49 go the right way. This missed our marks. The measurements disagree too: monoclinic ZrO2 has 3.45 J/m² by its heat of solution (Radha et al., 2009), and 1.93 by that of adsorbing water (Drazin and Castro, 2015). r²SCAN+rVV10's shifts of the outer atoms, against 18 from diffraction on TiO2, Al2O3, MgO and ZnO: 64% off on average (our mark is 40%), and 12 are too large in size; 16 of 18 have the right sign. This missed our marks. A search with twice the effort, from another seed, found a lower form, by over 0.02 J/m², in 0 of 40 bare films that keep their phase. The largest gain was 0.00 J/m², or 0% of their mean surface energy. The records give the forms so found, but a film with no such start may have missed as much."], "members": [{"member": "antipolar orthorhombic (Pbca), (211)", "note": "A film that we count as having left this phase is 0.05 J/m² lower in r²SCAN+rVV10.", "r²SCAN+rVV10": 490.4, "r²SCAN": 435.0, "PBEsol": 430.7, "LDA": 502.1, "one-shot HSE06": 429.8}, {"member": "cubic (Fm-3m), (111)", "note": "It keeps its phase only while its symmetry is held.", "r²SCAN+rVV10": 553.2, "r²SCAN": 512.3, "PBEsol": 490.6, "LDA": 526.0, "one-shot HSE06": 509.9}, {"member": "cubic P-43m (the rhombohedral R3m phase before any strain), (111)", "note": "It keeps its phase only while its symmetry is held. Its cut leaves two unlike faces.", "r²SCAN+rVV10": 537.2, "r²SCAN": 491.4, "PBEsol": 477.4, "LDA": 523.5, "one-shot HSE06": 493.0}, {"member": "monoclinic (P2₁/c), (-111)", "r²SCAN+rVV10": 421.0, "r²SCAN": 353.7, "PBEsol": 349.3, "LDA": 427.2, "one-shot HSE06": 335.8}, {"member": "monoclinic (P2₁/c), (111)", "r²SCAN+rVV10": 525.9, "r²SCAN": 451.4, "PBEsol": 439.7, "LDA": 528.1, "one-shot HSE06": 426.9}, {"member": "polar orthorhombic (Pca2₁), (111)", "note": "Its faces have over 11 μC/cm² of uncancelled charge.", "r²SCAN+rVV10": 524.9, "r²SCAN": 467.6, "PBEsol": 459.6, "LDA": 526.8, "one-shot HSE06": 456.5}, {"member": "tetragonal (P4₂/nmc), (101)", "note": "A film that we count as having left this phase is 0.01 J/m² lower in r²SCAN+rVV10.", "r²SCAN+rVV10": 520.8, "r²SCAN": 468.9, "PBEsol": 457.5, "LDA": 513.4, "one-shot HSE06": 463.0}], "agreement": {"margin": 3.0, "all methods": {"on_each_member's_sign": {"agree": 7, "disagree": 0}, "on_each_pair's_order": {"agree": 12, "disagree": 4, "too_close_to_tell": 5}}, "r²SCAN against r²SCAN+rVV10": {"on_each_member's_sign": {"agree": 7, "disagree": 0}, "on_each_pair's_order": {"agree": 18, "disagree": 1, "too_close_to_tell": 2}, "mean_difference": -56.2, "mean_absolute_difference_as_percent_of_the_mean_size": 11.0, "mean_absolute_difference_in_changes_between_members_as_percent_of_their_mean_size": 30.1}, "PBEsol against r²SCAN+rVV10": {"on_each_member's_sign": {"agree": 7, "disagree": 0}, "on_each_pair's_order": {"agree": 18, "disagree": 1, "too_close_to_tell": 2}, "mean_difference": -66.9, "mean_absolute_difference_as_percent_of_the_mean_size": 13.1, "mean_absolute_difference_in_changes_between_members_as_percent_of_their_mean_size": 21.4}, "LDA against r²SCAN+rVV10": {"on_each_member's_sign": {"agree": 7, "disagree": 0}, "on_each_pair's_order": {"agree": 15, "disagree": 2, "too_close_to_tell": 4}, "mean_difference": -3.76, "mean_absolute_difference_as_percent_of_the_mean_size": 2.0, "mean_absolute_difference_in_changes_between_members_as_percent_of_their_mean_size": 33.5}, "one-shot HSE06 against r²SCAN+rVV10": {"on_each_member's_sign": {"agree": 7, "disagree": 0}, "on_each_pair's_order": {"agree": 17, "disagree": 2, "too_close_to_tell": 2}, "mean_difference": -65.5, "mean_absolute_difference_as_percent_of_the_mean_size": 12.8, "mean_absolute_difference_in_changes_between_members_as_percent_of_their_mean_size": 52.4}}}, {"quantity": "the film's gap, in eV", "methods_and_checks": ["Single points, in VASP unless another code is named, on r²SCAN+rVV10 structures that the learned potential PET-MAD searched, at 0 K with static nuclei. One-shot HSE06 is HSE06's energy and levels on r²SCAN+rVV10's orbitals, without self-consistency. The crystals' ionisation energies in HSE06, one-shot or self-consistent, against 9 from photoemission on oxides and GaN: 7% off on average (our mark is 10%), and 3 are too large in size; the changes between them are 71% off (mark 50%), and 24 of 27 go the right way. This missed our marks. A search with twice the effort, from another seed, found a lower form, by over 0.02 J/m², in 0 of 40 bare films that keep their phase. The largest gain was 0.00 J/m², or 0% of their mean surface energy. The records give the forms so found, but a film with no such start may have missed as much. One-shot gaps are wider than self-consistent ones by 10% in TiO2, 32% in CeO2, and within 5% of them in our other compounds that had both."], "members": [{"member": "antipolar orthorhombic (Pbca), (211)", "note": "A film that we count as having left this phase is 0.05 J/m² lower in r²SCAN+rVV10.", "r²SCAN+rVV10": 3.97, "one-shot HSE06": 5.17}, {"member": "cubic (Fm-3m), (111)", "note": "It keeps its phase only while its symmetry is held.", "r²SCAN+rVV10": 3.99, "one-shot HSE06": 5.19}, {"member": "cubic P-43m (the rhombohedral R3m phase before any strain), (111)", "note": "It keeps its phase only while its symmetry is held. Its cut leaves two unlike faces.", "r²SCAN+rVV10": 4.0, "one-shot HSE06": 5.26}, {"member": "monoclinic (P2₁/c), (-111)", "r²SCAN+rVV10": 3.95, "one-shot HSE06": 5.14}, {"member": "monoclinic (P2₁/c), (111)", "r²SCAN+rVV10": 4.21, "one-shot HSE06": 5.41}, {"member": "polar orthorhombic (Pca2₁), (111)", "note": "Its faces have over 11 μC/cm² of uncancelled charge.", "r²SCAN+rVV10": 3.05, "one-shot HSE06": 4.24}, {"member": "tetragonal (P4₂/nmc), (101)", "note": "A film that we count as having left this phase is 0.01 J/m² lower in r²SCAN+rVV10.", "r²SCAN+rVV10": 4.31, "one-shot HSE06": 5.53}], "agreement": {"margin": 0.05, "one-shot HSE06 against r²SCAN+rVV10": {"on_each_member's_sign": {"agree": 7, "disagree": 0}, "on_each_pair's_order": {"agree": 15, "disagree": 0, "too_close_to_tell": 6}, "mean_difference": 1.21, "mean_absolute_difference_as_percent_of_the_mean_size": 30.8, "mean_absolute_difference_in_changes_between_members_as_percent_of_their_mean_size": 6.2}}}, {"quantity": "the crystal's ionisation energy through the film's faces, as their mean, in eV", "methods_and_checks": ["Single points, in VASP unless another code is named, on r²SCAN+rVV10 structures that the learned potential PET-MAD searched, at 0 K with static nuclei. One-shot HSE06 is HSE06's energy and levels on r²SCAN+rVV10's orbitals, without self-consistency. The crystals' ionisation energies in HSE06, one-shot or self-consistent, against 9 from photoemission on oxides and GaN: 7% off on average (our mark is 10%), and 3 are too large in size; the changes between them are 71% off (mark 50%), and 24 of 27 go the right way. This missed our marks. A search with twice the effort, from another seed, found a lower form, by over 0.02 J/m², in 0 of 40 bare films that keep their phase. The largest gain was 0.00 J/m², or 0% of their mean surface energy. The records give the forms so found, but a film with no such start may have missed as much. One-shot gaps are wider than self-consistent ones by 10% in TiO2, 32% in CeO2, and within 5% of them in our other compounds that had both."], "members": [{"member": "antipolar orthorhombic (Pbca), (211)", "note": "A film that we count as having left this phase is 0.05 J/m² lower in r²SCAN+rVV10.", "r²SCAN+rVV10": 7.27, "one-shot HSE06": 8.02}, {"member": "cubic (Fm-3m), (111)", "note": "It keeps its phase only while its symmetry is held.", "r²SCAN+rVV10": 7.05, "one-shot HSE06": 7.75}, {"member": "cubic P-43m (the rhombohedral R3m phase before any strain), (111)", "note": "It keeps its phase only while its symmetry is held. Its cut leaves two unlike faces.", "r²SCAN+rVV10": 7.47, "one-shot HSE06": 8.18}, {"member": "monoclinic (P2₁/c), (-111)", "r²SCAN+rVV10": 7.05, "one-shot HSE06": 7.78}, {"member": "monoclinic (P2₁/c), (111)", "r²SCAN+rVV10": 7.08, "one-shot HSE06": 7.81}, {"member": "polar orthorhombic (Pca2₁), (111)", "note": "Its faces have over 11 μC/cm² of uncancelled charge."}, {"member": "tetragonal (P4₂/nmc), (101)", "note": "A film that we count as having left this phase is 0.01 J/m² lower in r²SCAN+rVV10.", "r²SCAN+rVV10": 7.48, "one-shot HSE06": 8.18}], "agreement": {"margin": 0.05, "one-shot HSE06 against r²SCAN+rVV10": {"on_each_member's_sign": {"agree": 6, "disagree": 0}, "on_each_pair's_order": {"agree": 11, "disagree": 0, "too_close_to_tell": 4}, "mean_difference": 0.72, "mean_absolute_difference_as_percent_of_the_mean_size": 10.0, "mean_absolute_difference_in_changes_between_members_as_percent_of_their_mean_size": 10.0}}}, {"quantity": "the mean surface stress, in N/m", "methods_and_checks": ["Single points, in VASP unless another code is named, on r²SCAN+rVV10 structures that the learned potential PET-MAD searched, at 0 K with static nuclei. One-shot HSE06 is HSE06's energy and levels on r²SCAN+rVV10's orbitals, without self-consistency. It hasn't been checked against measurements. A search with twice the effort, from another seed, found a lower form, by over 0.02 J/m², in 0 of 40 bare films that keep their phase. The largest gain was 0.00 J/m², or 0% of their mean surface energy. The records give the forms so found, but a film with no such start may have missed as much."], "members": [{"member": "antipolar orthorhombic (Pbca), (211)", "note": "A film that we count as having left this phase is 0.05 J/m² lower in r²SCAN+rVV10.", "r²SCAN+rVV10": 3.27}, {"member": "cubic (Fm-3m), (111)", "note": "It keeps its phase only while its symmetry is held.", "r²SCAN+rVV10": 5.54}, {"member": "cubic P-43m (the rhombohedral R3m phase before any strain), (111)", "note": "It keeps its phase only while its symmetry is held. Its cut leaves two unlike faces.", "r²SCAN+rVV10": 5.08}, {"member": "monoclinic (P2₁/c), (-111)", "r²SCAN+rVV10": 3.1}, {"member": "monoclinic (P2₁/c), (111)", "r²SCAN+rVV10": 3.03}, {"member": "polar orthorhombic (Pca2₁), (111)", "note": "Its faces have over 11 μC/cm² of uncancelled charge."}, {"member": "tetragonal (P4₂/nmc), (101)", "note": "A film that we count as having left this phase is 0.01 J/m² lower in r²SCAN+rVV10.", "r²SCAN+rVV10": 3.07}]}]}